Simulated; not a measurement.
{"formula": "Ba2ZnF6", "space_group": "I4/mmm", "property": "point defect", "of": {"defect": "Ba vacancy"}, "method": {"name": "HSE06 supercell at one k-point, with the atoms held where r²SCAN left them after a search in PBEsol, and corrected for its size", "program": "VASP 6.6.1, with our DFT code for the band gap and the permittivities, and pydefect 0.10.1 for the correction", "known_error": "This sort of defect wasn't checked systematically, but donors' levels deeper than 0.1 eV were 0.3 eV from measured ones on average, and anion vacancies' 0.5 eV; it binds localised holes less deeply than our study in r²SCAN, by up to 2 eV in the widest gaps."}, "notes": ["Charges from +2 to −2 were calculated, in a supercell of 81 atoms whose images lie 11.8 Å apart. There, at one mean-value k-point, away from Γ, VASP relaxed 27 defect structures with PBEsol, and then, with r²SCAN, the best at each charge that the defect held. A relaxation stops, often at its first step in the second functional, once it is predicted to gain under 4 meV more in the first or 8 meV in the second, and that gain is counted. One that runs out of steps may have up to 50 meV left. The size correction (after Kumagai and Oba) uses a static permittivity of 14.6 to 15.9 by axis.", "Only the nearest neighbours are listed, so longer bonds may be left out.", "The remaining notes are on the crystal's structure and ground state.", "The gap of a halide in r²SCAN is typically 25 to 35% too narrow, by our tests."], "caution": "Some of these results are doubtful; see the notes after them.", "structure": {"cell": {"a": 4.122, "c": 15.965}, "sites": [["Ba", "4e", 0, 0, 0.3496], ["Zn", "2a", 0, 0, 0], ["F", "4c", 0, 0.5, 0], ["F", "4d", 0, 0.5, 0.25], ["F", "4e", 0, 0, 0.1212]], "relaxed_in": "r²SCAN", "starting_structure": "a calculated one from the Materials Project"}, "values": {"host_band_gap_eV": 7.33, "stable_charges": [0, -2], "transition_levels": [{"charges": "0/-2", "above_valence_band_eV": 0.75, "below_conduction_band_eV": 6.58}]}, "ground_state": {"method": "r²SCAN", "program": "our DFT code", "energy_above_hull_meV_per_atom": 4, "magnetic_order": "none"}, "notes_on_the_results": {"notes": ["VASP then ran HSE06 on three of the defect's structures and on the perfect cell, with the atoms held. Those are the states that were stable in r²SCAN or might become so, and the hybrid hasn't tested any other charge. The valence-band top is the perfect cell's highest level, moved by r²SCAN's step from its k-point to the true top, and the gap of 7.3 eV is HSE06's by our DFT code.", "As the Fermi level rises through the gap, the defect's charge goes from 0 to −2. (0/−2) lies 0.75 eV above the valence-band top and 6.58 eV below the conduction-band bottom. It takes more than one electron at once (negative U), and there the charge −1 lies 0.12 eV higher. No positive state was found to be stable in the gap.", "Counting from the valence-band top, the study from r²SCAN's energies, in the same gap, has (0/−1) not settled; (−1/−2) at 1.93 eV. That study's energy at a charge of −1 isn't plain r²SCAN's, whose self-interaction tends to spread a carrier. The trapped hole's energy is taken from its orbital, as calculated in the same structure without that carrier.", "At a charge of −2, its 12 nearest F (at first 2.60 to 3.16 Å away) move about 0.2 Å outwards. At a charge of 0, one F atom nearby moves 1.4 Å towards the site, and then has 1 F at 1.52 Å, while one other F atom moves 1.1 Å towards the site.", "At a charge of 0, HSE06 leaves a force of 1.7 eV/Å, net of any in the perfect cell, on an atom, so that state might gain up to some tenths of an eV by relaxing. With self-interaction taken out, the study in r²SCAN traps a hole 1.93 eV from the valence-band top, at a charge of −1. Methods can differ by half an eV or more on such a carrier, even on one structure.", "At a charge of +2 and 0 at least one starting structure didn't settle, or rearranged the whole cell, and is left out. At a charge of 0 or above, the vacancy's holes can bond the anions around it in many ways. So further starting structures brought those anions together, or moved one towards the empty site. The most promising new structures, if any, were also relaxed in r²SCAN, and count where it finds them clearly lower. A still lower one isn't ruled out.", "HSE06 often makes so wide a gap too narrow, by a few tenths of an eV or, in the widest, by over 2 eV, so levels may lie further from one edge or both than is given, and one just inside the true gap may be missed.", "Another form of this crystal is 5 meV per atom lower, so this one may be unstable to a distortion that this supercell can't hold."]}, "run_times": {"this_property": ["Our DFT code, r²SCAN single point (9 atoms, 64 k-points): 5 s on 4 vCPUs (AMD EPYC).", "Our DFT code, HSE06 single point with band energies (9 atoms, 75 k-points, bands at 1 k-point): 26 s on 16 vCPUs (AMD EPYC).", "Our DFT code, r²SCAN single point with band energies (9 atoms, 147 k-points, bands at 4 k-points): 6 s on 4 vCPUs (AMD EPYC).", "Our DFT code, r²SCAN DFPT Γ-point phonons, permittivity and Born charges with their ground state (9 atoms, 64 k-points, further k-points of its own for the field's response): 30 s on 4 vCPUs (AMD EPYC).", "pydefect, finite-size charge corrections, 25 runs: 2 to 4 s each on 4 vCPUs, summing to 61 s.", "Its runs, timed or not, include those on the perfect crystal, and the semilocal search for the defect's structures."]}}